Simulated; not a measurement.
{"property": "binding energies and charge levels of a defect pair", "host": "monoclinic HfO₂", "formula": "HfO2", "space_group": "P2_1/c", "defect": "N on a site of O next to S on a site of O", "symbol": "N_O–S_O", "method": "The defects' values and the gaps are calculated by DFT, and not measured. The main ones are the hybrid HSE06's, with PBE0's and r²SCAN's beside them where those were obtained. The program is the DFT code, a plane-wave PAW code, at 420 eV, with one mean-value k-point in each supercell. In every functional the cell is held at r²SCAN's lattice, and the host's sites and the distances between them are r²SCAN's. At each charge r²SCAN relaxed many starts in the small cell (sites, bonds made or broken, spins and random moves), and the best of those in the main cell. HSE06 then relaxed the best few at the charges that might be stable, with further starts where a carrier might settle on one atom. PBE0, whose gap is wider, relaxed HSE06's lowest states again. Charged cells have Kumagai and Oba's correction (Phys. Rev. B 89, 195205), by our own code, with the static permittivity. Band edges are the perfect crystal's in the same functional, a hybrid's from a coarse mesh plus r²SCAN's change to a fine one, and they aren't shifted to the measured gap. As a check of the size, r²SCAN's lowest structures were relaxed again in the large cell. There is no spin–orbit coupling, dispersion term or vibrational energy. Each run's spin is collinear and fixed. Open shells with no net spin were tried only on dangling bonds in a covalent crystal, or where some moments had turned over by themselves. Holes on separate anions were mostly tried only with parallel spins, so their net spin is undecided.", "known_error": "Against 60 measured levels of pairs, most of them in Si and none a deep one in an oxide, this method's HSE06 missed by 0.09 eV on average and by at most 0.42, so close levels or spins may be in the wrong order, and 14 of the 60 came out metastable or at or beyond a band's edge. Against 18 measured binding energies HSE06 missed by 0.21 eV on average and by at most 0.74, nearly always binding too strongly. Other functionals' values weren't checked against measurements. Levels in wide-gap oxides and nitrides are probably less sure, since they move with the share of exact exchange. The large cell moved about 95% of r²SCAN's levels and bindings by 0.09 eV or less, though it tends to move a layered host's further. Searching 61 defects again, with three times the random moves, found a lower state in HSE06 for 5 of them, by 0.2 to 0.5 eV, and at 7 of 183 stable charges.", "definitions": "The two parts are nearest neighbours of their kinds of site, except where an atom has left its site and joins them, and an interstitial lies beside its partner or on an atom beside it. A binding energy is the separate parts' energy less the pair's, so it's positive where they attract. At a fixed charge the parts share it in the cheapest way that their counted states allow, which may leave a hole (h⁺) or an electron (e⁻) to the crystal. At a given Fermi level each has its own stable charge, and electrons come and go at that level. A neutral defect is the lowest of its neutral state and its charged ones with their carriers given to the crystal, at the band's edge or self-trapped. Each charge has the lowest sites, shape and spin that were found for it, so a level may join states on unlike sites. Levels are thermodynamic. Stable charges, structures and unlabelled values are HSE06's. A level at or just beyond an edge is of a localised state, and may lie inside the real gap, above all where HSE06's is too narrow. Another functional's values are for the same charges, from its own valence band, and may lie outside its own gap. They're left out where no such state was obtained in it, or its lowest isn't counted. A state isn't counted if a carrier has over 30% of its weight spread on the far half of the atoms, so shallow, hydrogen-like levels are missing, and such a donor or acceptor shows as charged across the gap. Nor is one in which the host breaks down at an extreme charge, by joining its anions with more holes than the parts bring or by further atoms leaving their sites, though most that have a milder charge's shape do count, as do most pairs with v_O at +2. Such states weren't searched in full. A state's energy is its cell's less the perfect cell's, with its electrons exchanged at the valence band's top and no reservoir for its atoms. Its nearest atoms are in Å from its middle. An atom's moment is the spin in its share of the cell, which can be a neighbour's dangling bond's. A small v is a vacancy.", "notes_with_values_in_HSE06_unless_they_name_another_method": ["Some of these results are doubtful; see the notes after them."], "band_gap_eV": {"HSE06": 5.69, "PBE0": 6.45, "r2SCAN": 4.59}, "binding_energies": {"at_fixed_charge": [{"reaction": "N_O(+3) + S_O(+4) → N_O–S_O(+7)", "doubt": "Undecided, since in HSE06 it would move by -0.5 eV with the rearranged states that aren't counted.", "binding_eV": {"HSE06": 1.21, "PBE0": 1.18, "r2SCAN": 1.23, "r2SCAN_in_the_large_cell": 1.22}}, {"reaction": "N_O(+3) + S_O(+2) → N_O–S_O(+5)", "binding_eV": {"HSE06": 2.09, "PBE0": 2.08, "r2SCAN": 2.18, "r2SCAN_in_the_large_cell": 2.08}}, {"reaction": "N_O(+1) + S_O(+2) → N_O–S_O(+3)", "binding_eV": {"HSE06": 2.15, "PBE0": 2.15, "r2SCAN": 2.24, "r2SCAN_in_the_large_cell": 2.23}}, {"reaction": "N_O(-1) + S_O(+2) → N_O–S_O(+1)", "binding_eV": {"HSE06": 1.91, "PBE0": 1.92, "r2SCAN": 1.89, "r2SCAN_in_the_large_cell": 1.9}}, {"reaction": "N_O(-1) + S_O(0) → N_O–S_O(-1)", "binding_eV": {"HSE06": 0.13, "PBE0": 0.13, "r2SCAN": 0.12, "r2SCAN_in_the_large_cell": 0.12}}], "by_fermi_level_in_HSE06": [{"fermi_level": "the host's own trapped hole's", "reaction": "N_O(+6) + S_O(+8) + 7 e⁻ → N_O–S_O(+7)", "doubt": "Undecided, since in HSE06 it would move by -0.8 eV with the rearranged states that aren't counted.", "binding_eV": {"HSE06": -2.99}}, {"fermi_level": "mid-gap", "reaction": "N_O(-1) + S_O(0) → N_O–S_O(+1) + 2 e⁻", "binding_eV": {"HSE06": 0.27}}, {"fermi_level": "the conduction band's bottom", "reaction": "N_O(-1) + S_O(-1) → N_O–S_O(-1) + e⁻", "binding_eV": {"HSE06": 0.01}}], "between_neutral_defects_in_HSE06": {"binding_eV": {"HSE06": 0.64}, "with_their_carriers_in_the_crystal": []}}, "stable_charges_in_HSE06": [7, 5, 3, 1, -1], "charge_transition_levels": [{"transition": "(+7/+5)", "above_valence_band_eV": {"HSE06": 1.02, "PBE0": 1.39, "r2SCAN": 0.19, "r2SCAN_in_the_large_cell": 0.26}, "below_conduction_band_in_HSE06_eV": 4.67}, {"transition": "(+5/+3)", "above_valence_band_eV": {"HSE06": 1.48, "PBE0": 1.86, "r2SCAN": 0.69, "r2SCAN_in_the_large_cell": 0.64}, "below_conduction_band_in_HSE06_eV": 4.21}, {"transition": "(+3/+1)", "above_valence_band_eV": {"HSE06": 1.78, "PBE0": 2.17, "r2SCAN": 1.03, "r2SCAN_in_the_large_cell": 1.03}, "below_conduction_band_in_HSE06_eV": 3.9}, {"transition": "(+1/-1)", "above_valence_band_eV": {"HSE06": 2.92, "PBE0": 3.3, "r2SCAN": 2.11, "r2SCAN_in_the_large_cell": 2.12}, "below_conduction_band_in_HSE06_eV": 2.77}], "levels_of_metastable_charges_between": [{"transition": "(+7/+6)", "above_valence_band_eV": {"HSE06": 2.3, "r2SCAN": 1.26}, "below_conduction_band_in_HSE06_eV": 3.39}, {"transition": "(+5/+4)", "above_valence_band_eV": {"HSE06": 1.72, "r2SCAN": 0.87}, "below_conduction_band_in_HSE06_eV": 3.97}, {"transition": "(+4/+3)", "above_valence_band_eV": {"HSE06": 1.24, "r2SCAN": 0.52}, "below_conduction_band_in_HSE06_eV": 4.45}, {"transition": "(+3/+2)", "above_valence_band_eV": {"HSE06": 1.89, "r2SCAN": 1.03}, "below_conduction_band_in_HSE06_eV": 3.79}, {"transition": "(+2/+1)", "above_valence_band_eV": {"HSE06": 1.68, "r2SCAN": 1.03}, "below_conduction_band_in_HSE06_eV": 4.01}, {"transition": "(+1/0)", "above_valence_band_eV": {"HSE06": 3.74, "r2SCAN": 2.81}, "below_conduction_band_in_HSE06_eV": 1.95}, {"transition": "(0/-1)", "above_valence_band_eV": {"HSE06": 2.09, "r2SCAN": 1.41}, "below_conduction_band_in_HSE06_eV": 3.6}], "parts_alone": {"N_O": {"stable_charges_in_HSE06": [6, 5, 4, 2, -1], "charge_transition_levels": [{"transition": "(+6/+5)", "above_valence_band_eV": {"HSE06": 0.22, "PBE0": 0.6, "r2SCAN": -0.72, "r2SCAN_in_the_large_cell": -0.7}, "below_conduction_band_in_HSE06_eV": 5.47}, {"transition": "(+5/+4)", "above_valence_band_eV": {"HSE06": 0.53, "PBE0": 0.91, "r2SCAN": -0.15, "r2SCAN_in_the_large_cell": -0.15}, "below_conduction_band_in_HSE06_eV": 5.15}, {"transition": "(+4/+2)", "above_valence_band_eV": {"HSE06": 1.26, "PBE0": 1.64, "r2SCAN": 0.43, "r2SCAN_in_the_large_cell": 0.42}, "below_conduction_band_in_HSE06_eV": 4.43}, {"transition": "(+2/-1)", "above_valence_band_eV": {"HSE06": 1.71, "PBE0": 2.1, "r2SCAN": 0.93, "r2SCAN_in_the_large_cell": 0.94}, "below_conduction_band_in_HSE06_eV": 3.97}], "levels_of_metastable_charges_between": [{"transition": "(+4/+3)", "above_valence_band_eV": {"HSE06": 1.31, "PBE0": 1.7, "r2SCAN": 0.51, "r2SCAN_in_the_large_cell": 0.51}, "below_conduction_band_in_HSE06_eV": 4.37}, {"transition": "(+3/+2)", "above_valence_band_eV": {"HSE06": 1.21, "PBE0": 1.58, "r2SCAN": 0.35, "r2SCAN_in_the_large_cell": 0.33}, "below_conduction_band_in_HSE06_eV": 4.48}, {"transition": "(+2/+1)", "above_valence_band_eV": {"HSE06": 1.81, "PBE0": 2.2, "r2SCAN": 1.09, "r2SCAN_in_the_large_cell": 1.09}, "below_conduction_band_in_HSE06_eV": 3.87}, {"transition": "(+1/0)", "above_valence_band_eV": {"HSE06": 1.75, "PBE0": 2.12, "r2SCAN": 0.8, "r2SCAN_in_the_large_cell": 0.82}, "below_conduction_band_in_HSE06_eV": 3.94}, {"transition": "(0/-1)", "above_valence_band_eV": {"HSE06": 1.58, "PBE0": 1.98, "r2SCAN": 0.89, "r2SCAN_in_the_large_cell": 0.9}, "below_conduction_band_in_HSE06_eV": 4.11}]}, "S_O": {"stable_charges_in_HSE06": [8, 6, 4, 2, 0, -1], "charge_transition_levels": [{"transition": "(+8/+6)", "above_valence_band_eV": {"HSE06": 0.42, "PBE0": 0.8, "r2SCAN": -0.34, "r2SCAN_in_the_large_cell": -0.28}, "below_conduction_band_in_HSE06_eV": 5.27}, {"transition": "(+6/+4)", "above_valence_band_eV": {"HSE06": 1.02, "PBE0": 1.39, "r2SCAN": 0.22, "r2SCAN_in_the_large_cell": 0.23}, "below_conduction_band_in_HSE06_eV": 4.67}, {"transition": "(+4/+2)", "above_valence_band_eV": {"HSE06": 1.46, "PBE0": 1.84, "r2SCAN": 0.67, "r2SCAN_in_the_large_cell": 0.69}, "below_conduction_band_in_HSE06_eV": 4.22}, {"transition": "(+2/0)", "above_valence_band_eV": {"HSE06": 2.02, "PBE0": 2.41, "r2SCAN": 1.23, "r2SCAN_in_the_large_cell": 1.24}, "below_conduction_band_in_HSE06_eV": 3.66}, {"transition": "(0/-1)", "above_valence_band_eV": {"HSE06": 5.57, "PBE0": 5.98, "r2SCAN": 4.71}, "below_conduction_band_in_HSE06_eV": 0.12}], "levels_of_metastable_charges_between": [{"transition": "(+8/+7)", "above_valence_band_eV": {"HSE06": 1.33, "r2SCAN": 0.43}, "below_conduction_band_in_HSE06_eV": 4.35}, {"transition": "(+6/+5)", "above_valence_band_eV": {"HSE06": 1.72, "r2SCAN": 0.73}, "below_conduction_band_in_HSE06_eV": 3.97}, {"transition": "(+5/+4)", "above_valence_band_eV": {"HSE06": 0.32, "r2SCAN": -0.29}, "below_conduction_band_in_HSE06_eV": 5.37}, {"transition": "(+4/+3)", "above_valence_band_eV": {"HSE06": 2.04, "PBE0": 2.42, "r2SCAN": 1.09, "r2SCAN_in_the_large_cell": 1.15}, "below_conduction_band_in_HSE06_eV": 3.64}, {"transition": "(+3/+2)", "above_valence_band_eV": {"HSE06": 0.88, "PBE0": 1.25, "r2SCAN": 0.25, "r2SCAN_in_the_large_cell": 0.24}, "below_conduction_band_in_HSE06_eV": 4.8}, {"transition": "(+2/+1)", "above_valence_band_eV": {"HSE06": 2.51, "PBE0": 2.9, "r2SCAN": 1.58, "r2SCAN_in_the_large_cell": 1.61}, "below_conduction_band_in_HSE06_eV": 3.18}, {"transition": "(+1/0)", "above_valence_band_eV": {"HSE06": 1.54, "PBE0": 1.92, "r2SCAN": 0.88, "r2SCAN_in_the_large_cell": 0.87}, "below_conduction_band_in_HSE06_eV": 4.15}]}}, "states": [{"method": "HSE06", "charge": 7, "stable_for_fermi_levels_eV": [0.0, 1.02], "net_spin_μB": 0, "structure": "One S lies between the sites, with 1 N at 1.49 Å, 3 O at 1.49 to 1.50 Å and 5 Hf at 2.71 to 3.31 Å. One N lies 0.49 Å from a 4-fold site of O, with 1 S at 1.49 Å, 4 Hf at 2.31 to 2.83 Å and 7 O at 2.43 to 2.87 Å. A 3-fold site of O is empty, 2.54 Å from the S and 3.23 Å from the N. Those two atoms are 1.49 Å apart. Of the host's other atoms, these have drawn apart: O–Hf from 2.14 to 2.81 Å and Hf–O from 2.14 to 2.85 Å.", "energy_eV": {"HSE06": -159.232}, "of_which_Kumagai_Oba_correction_eV": 4.971, "nearest_atoms": ["S -0.47 0.62 0.40", "N 0.95 1.06 0.25", "O -1.04 0.36 -0.95", "O -0.80 -0.55 1.26", "O -1.34 1.68 1.01", "O 1.53 -1.40 -0.01", "Hf -2.42 -2.82 -0.96", "Hf 0.38 -2.57 1.28", "Hf 1.06 -0.22 -1.67", "Hf 2.50 0.28 1.84", "O -1.44 -3.20 0.88", "Hf 0.41 3.07 1.38", "O -0.12 -0.94 -3.06", "O 0.87 1.50 2.77", "O -0.98 -4.08 -1.66", "O 3.49 1.80 0.93", "Hf 3.05 2.51 -0.98", "O -0.48 3.39 -0.64", "O -2.82 -1.30 -2.32", "Hf -2.99 0.21 1.80", "O 1.80 1.37 -2.56"], "next_state_found": {"method": "HSE06", "higher_by_eV": {"HSE06": 0.23}, "net_spin_μB": 0, "structure": "One S lies between the sites, with 1 N at 1.47 Å, 3 O at 1.49 to 1.53 Å and 4 Hf at 2.70 to 2.91 Å. One N lies 0.70 Å from a 3-fold site of O, with 1 S at 1.47 Å, 3 Hf at 2.27 to 2.60 Å and 6 O at 2.44 to 2.80 Å. A 3-fold site of O is empty, 2.48 Å from the S and 2.26 Å from the N. Those two atoms are 1.47 Å apart. Of the host's other atoms, these have drawn apart: O–Hf from 2.16 to 2.98 Å and Hf–O from 2.14 to 2.88 Å."}}, {"method": "HSE06", "charge": 6, "stable_for_fermi_levels_eV": null, "net_spin_μB": 1, "structure": "One N lies 0.96 Å from a 3-fold site of O, with 1 S at 1.49 Å, 3 Hf at 2.20 to 2.90 Å and 6 O at 2.48 to 2.76 Å. One S lies between the sites, with 1 N at 1.49 Å, 2 O at 1.53 Å and 4 Hf at 2.76 to 3.16 Å. A 3-fold site of O is empty, 1.99 Å from the N and 2.50 Å from the S. Those two atoms are 1.49 Å apart. Its largest moments, in μB, are 0.33 on S, 0.25 on N, 0.12 on O and 0.12 on O.", "energy_eV": {"HSE06": -156.932}, "of_which_Kumagai_Oba_correction_eV": 3.726}, {"method": "HSE06", "charge": 5, "stable_for_fermi_levels_eV": [1.02, 1.48], "net_spin_μB": 0, "structure": "One N lies 0.41 Å from a 4-fold site of O, with 1 S at 1.55 Å, 4 Hf at 2.26 to 2.65 Å and 7 O at 2.43 to 2.89 Å. One S lies between the sites, with 2 O at 1.54 Å, 1 N at 1.55 Å and 4 Hf at 2.52 to 2.91 Å. A 3-fold site of O is empty, 2.69 Å from the N and 1.38 Å from the S. Those two atoms are 1.55 Å apart. Of the host's other atoms, these have drawn apart: Hf–O from 2.14 to 2.86 Å and Hf–O from 2.14 to 2.79 Å.", "energy_eV": {"HSE06": -157.191}, "of_which_Kumagai_Oba_correction_eV": 2.545, "nearest_atoms": ["N -1.33 0.17 0.35", "S 0.18 0.34 0.08", "O 0.53 1.60 -0.74", "O 0.79 0.52 1.49", "Hf -1.22 1.65 2.05", "O 3.25 -0.12 0.36", "Hf 2.00 -1.40 1.51", "Hf -2.81 1.05 -1.20", "Hf -0.75 -1.81 -0.86", "Hf 2.65 1.09 -1.27", "O 0.20 -2.17 1.08", "O 1.54 0.30 -2.80", "O -2.26 2.54 0.33", "O -1.20 -0.23 -2.20", "Hf -3.29 -1.18 1.50", "O -3.83 -0.51 -0.40", "O 0.64 -3.05 -1.47", "O -2.07 -0.05 3.06", "O 2.94 -2.74 0.28"], "next_state_found": {"method": "HSE06", "higher_by_eV": {"HSE06": 0.03}, "net_spin_μB": 0, "structure": "One N lies 0.70 Å from a 3-fold site of O, with 1 S at 1.51 Å, 3 Hf at 2.27 to 2.58 Å and 7 O at 2.59 to 2.90 Å. One S lies between the sites, with 1 N at 1.51 Å, 2 O at 1.56 to 1.61 Å and 4 Hf at 2.58 to 2.95 Å. A 3-fold site of O is empty, 2.30 Å from the N and 1.34 Å from the S. Those two atoms are 1.51 Å apart. Of the host's other atoms, these have drawn apart: Hf–O from 2.14 to 2.92 Å."}}, {"method": "HSE06", "charge": 4, "stable_for_fermi_levels_eV": null, "net_spin_μB": 1, "structure": "One S lies between the sites, with 1 N at 1.53 Å, 1 O at 1.59 Å and 4 Hf at 2.59 to 3.20 Å. One N lies on a 3-fold site of O, with 1 S at 1.53 Å, 3 Hf at 2.23 to 2.35 Å and 4 O at 2.47 to 2.74 Å. A 3-fold site of O is empty, 2.04 Å from the S and 2.59 Å from the N. Those two atoms are 1.53 Å apart. Its largest moments, in μB, are 0.39 on S and 0.34 on N.", "energy_eV": {"HSE06": -155.47}, "of_which_Kumagai_Oba_correction_eV": 1.791}, {"method": "HSE06", "charge": 3, "stable_for_fermi_levels_eV": [1.48, 1.78], "net_spin_μB": 0, "structure": "One N lies 0.50 Å from a 3-fold site of O, with 1 S at 1.60 Å, 3 Hf at 2.24 to 2.37 Å and 5 O at 2.59 to 2.86 Å. One S lies between the sites, with 1 N at 1.60 Å, 1 O at 1.63 Å and 4 Hf at 2.41 to 3.03 Å. A 3-fold site of O is empty, 2.41 Å from the N and 1.03 Å from the S. Those two atoms are 1.60 Å apart. Of the host's other atoms, these have drawn apart: Hf–O from 2.14 to 2.99 Å.", "energy_eV": {"HSE06": -154.233}, "of_which_Kumagai_Oba_correction_eV": 1.034, "nearest_atoms": ["N -0.22 -1.21 -0.48", "S -0.16 0.17 0.33", "O -0.05 0.04 1.94", "Hf 1.91 -0.57 -0.65", "Hf -1.39 -3.10 -0.06", "Hf 1.26 1.86 2.08", "Hf -1.57 2.24 -0.16", "Hf -0.90 -0.83 -2.72", "O -0.57 2.67 1.68", "O 2.66 0.61 1.02", "O -2.57 0.54 1.10", "O 0.85 0.25 -2.33", "O -2.39 -2.01 -1.73", "O -2.05 0.71 -1.55", "O -0.17 3.52 -0.85", "O -0.72 -2.53 1.86", "O 2.18 3.22 0.84", "O 2.27 -1.96 0.86", "O 0.40 -4.05 0.11"], "next_state_found": {"method": "HSE06", "higher_by_eV": {"HSE06": 0.09}, "net_spin_μB": 0, "structure": "One S lies between the sites, with 1 N at 1.61 Å, 1 O at 1.64 Å and 3 Hf at 2.46 to 2.79 Å. One N lies on a 3-fold site of O, with 1 S at 1.61 Å, 3 Hf at 2.19 to 2.23 Å and 5 O at 2.50 to 2.78 Å. A 3-fold site of O is empty, 2.01 Å from the S and 2.87 Å from the N. Those two atoms are 1.61 Å apart."}}, {"method": "HSE06", "charge": 2, "stable_for_fermi_levels_eV": null, "net_spin_μB": 1, "structure": "One N lies on a 3-fold site of O, with 1 S at 1.60 Å, 3 Hf at 2.20 to 2.30 Å and 4 O at 2.56 to 2.83 Å. One S lies between the sites, with 1 N at 1.60 Å, 4 Hf at 2.48 to 3.10 Å and 7 O at 2.49 to 3.09 Å. A 3-fold site of O is empty, 2.67 Å from the N and 1.54 Å from the S. Those two atoms are 1.60 Å apart. Its largest moments, in μB, are 0.41 on S and 0.32 on N.", "energy_eV": {"HSE06": -152.341}, "of_which_Kumagai_Oba_correction_eV": 0.53}, {"method": "HSE06", "charge": 1, "stable_for_fermi_levels_eV": [1.78, 2.92], "net_spin_μB": 0, "structure": "One N lies on a 3-fold site of O, with 1 S at 1.71 Å, 3 Hf at 2.11 to 2.21 Å and 2 O at 2.55 to 2.64 Å. One S lies between the sites, with 1 N at 1.71 Å, 3 Hf at 2.42 to 2.57 Å and 8 O at 2.61 to 3.06 Å. A 3-fold site of O is empty, 2.63 Å from the N and 1.29 Å from the S. Those two atoms are 1.71 Å apart.", "energy_eV": {"HSE06": -150.665}, "of_which_Kumagai_Oba_correction_eV": 0.164, "nearest_atoms": ["N -0.17 0.65 1.25", "S -0.02 -0.50 -0.01", "Hf 1.53 1.83 1.63", "Hf -1.46 -0.85 2.08", "Hf -1.14 1.59 -0.50", "Hf -0.60 -0.85 -3.22", "Hf 2.17 -1.31 -0.92", "O -1.97 0.38 -2.15", "O 1.16 -1.78 -2.73", "O 0.74 2.42 -0.34", "O 0.90 -2.92 -0.34", "O -2.66 0.29 0.47", "O 0.59 0.71 -3.76", "O 2.66 0.24 0.45", "O 0.28 -1.95 2.40", "O -0.66 -0.12 3.94", "O -1.58 -2.31 -1.92", "O 0.29 3.28 2.34", "O -2.14 -2.34 0.69", "O 2.15 0.35 3.05", "O 3.00 0.29 -2.15"], "next_state_found": {"method": "HSE06", "higher_by_eV": {"HSE06": 0.04}, "net_spin_μB": 0, "structure": "One N lies on a 3-fold site of O, with 1 S at 1.71 Å, 3 Hf at 2.11 to 2.34 Å and 2 O at 2.64 to 2.73 Å. One S lies between the sites, with 1 N at 1.71 Å, 4 Hf at 2.50 to 2.63 Å and 7 O at 2.58 to 3.18 Å. A 3-fold site of O is empty, 2.56 Å from the N and 1.26 Å from the S. Those two atoms are 1.71 Å apart."}}, {"method": "HSE06", "charge": 0, "stable_for_fermi_levels_eV": null, "net_spin_μB": 1, "structure": "One N lies on a 4-fold site of O, with 4 Hf at 2.14 to 2.33 Å, 1 S at 2.49 Å and 4 O at 2.61 to 2.71 Å. One S lies 0.83 Å from a 3-fold site of O, with 4 Hf at 2.42 to 2.99 Å, 1 N at 2.49 Å and 7 O at 2.63 to 3.07 Å. Those two atoms are 2.49 Å apart. Its largest moments, in μB, are 0.45 on N and 0.38 on S.", "energy_eV": {"HSE06": -146.924}, "of_which_Kumagai_Oba_correction_eV": 0}, {"method": "HSE06", "charge": -1, "stable_for_fermi_levels_eV": [2.92, 5.69], "net_spin_μB": 0, "structure": "One S lies 0.72 Å from a 3-fold site of O, with 4 Hf at 2.38 to 3.04 Å and 8 O at 2.67 to 3.02 Å. One N lies on a 4-fold site of O, with 4 Hf at 2.11 to 2.19 Å and 4 O at 2.55 to 2.71 Å. Those two atoms are 3.51 Å apart.", "energy_eV": {"HSE06": -144.834}, "of_which_Kumagai_Oba_correction_eV": 0.006, "nearest_atoms": ["S -1.54 -0.41 0.72", "N 1.54 0.41 -0.72", "Hf 0.89 1.86 -2.12", "Hf 0.71 -1.15 0.43", "Hf 3.09 -0.64 -1.73", "Hf 2.64 1.46 0.86", "Hf -2.61 1.69 0.98", "Hf -2.02 -0.73 -1.76", "O 3.89 -0.02 0.18", "O 2.02 3.00 -0.52", "O -0.55 -2.87 1.07", "O 1.12 0.34 1.93", "O -3.60 0.49 -0.77", "O 1.96 0.37 -3.40", "O -1.88 1.09 3.01", "O -3.15 -2.31 -0.58", "O 2.12 -2.34 -0.58", "O -0.26 -1.76 -1.45", "O -4.11 0.42 1.89", "O -0.88 0.81 -2.39", "O -3.55 -2.15 2.07"], "next_state_found": {"method": "HSE06", "higher_by_eV": {"HSE06": 0.08}, "net_spin_μB": 0, "structure": "One N lies on a 4-fold site of O, with 4 Hf at 2.10 to 2.19 Å and 4 O at 2.56 to 2.70 Å. One S lies 0.69 Å from a 3-fold site of O, with 4 Hf at 2.37 to 3.06 Å, 7 O at 2.67 to 2.98 Å and 1 N at 3.04 Å. Those two atoms are 3.04 Å apart."}}, {"method": "HSE06", "charge": -2, "stable_for_fermi_levels_eV": null, "net_spin_μB": 1, "structure": "One N lies on a 4-fold site of O, with 4 Hf at 2.08 to 2.22 Å and 2 O at 2.63 to 2.69 Å. One S lies 0.72 Å from a 3-fold site of O, with 4 Hf at 2.37 to 3.03 Å, 7 O at 2.65 to 3.02 Å and 1 N at 2.73 Å. Those two atoms are 2.73 Å apart. Its largest moments, in μB, are 0.32 on Hf.", "energy_eV": {"HSE06": -139.034}, "of_which_Kumagai_Oba_correction_eV": 0.172}, {"method": "HSE06", "charge": -3, "stable_for_fermi_levels_eV": null, "net_spin_μB": 0, "structure": "One S lies 0.70 Å from a 3-fold site of O, with 4 Hf at 2.37 to 3.07 Å, 7 O at 2.63 to 3.05 Å and 1 N at 2.75 Å. One N lies on a 4-fold site of O, with 4 Hf at 2.08 to 2.21 Å and 2 O at 2.63 to 2.69 Å. Those two atoms are 2.75 Å apart.", "energy_eV": {"HSE06": -133.124}, "of_which_Kumagai_Oba_correction_eV": 0.514}, {"method": "HSE06", "charge": -5, "stable_for_fermi_levels_eV": null, "net_spin_μB": 0, "structure": "One N lies on a 4-fold site of O, with 4 Hf at 2.07 to 2.21 Å and 1 O at 2.66 Å. One S lies 0.66 Å from a 3-fold site of O, with 4 Hf at 2.40 to 3.06 Å, 7 O at 2.65 to 3.08 Å and 1 N at 2.69 Å. Those two atoms are 2.69 Å apart.", "energy_eV": {"HSE06": -120.77}, "of_which_Kumagai_Oba_correction_eV": 1.594}], "search": {"charges_tried": [-5, -4, -3, -2, -1, 0, 1, 2, 3, 4, 5, 6, 7, 8], "r2SCAN_relaxations_in_the_small_cell": 889, "r2SCAN_relaxations_in_the_main_cell": 103, "HSE06_relaxations": 55}, "host_crystal": {"lattice": "relaxed in r²SCAN", "primitive_cell_Å": ["5.1140 0.0000 -0.0063", "0.0000 5.1815 0.0000", "-0.8642 0.0000 5.2243"], "atoms_Å": ["Hf 0.8923 0.2168 1.5230", "Hf 3.3574 4.9648 3.6950", "Hf 3.7896 2.8075 1.0828", "Hf 0.4602 2.3740 4.1351", "O -0.1845 3.8465 2.7241", "O 4.4343 1.3350 2.4938", "O 4.0022 1.2557 5.1060", "O 0.2476 3.9258 0.1120", "O 1.6318 0.8613 3.4243", "O 2.6180 4.3202 1.7937", "O 2.1859 3.4521 4.4058", "O 2.0639 1.7294 0.8121"], "static_permittivity_in_r2SCAN_xx_yy_zz": [19.8, 18.3, 15.0], "supercells": {"small": {"atoms": 96, "nearest_image_Å": 10.6}, "main": {"atoms": 144, "nearest_image_Å": 12.4, "matrix": [[-1, 2, -1], [1, 2, 1], [2, -1, -1]], "k_point": [0.23, -0.23, -0.208]}, "large": {"atoms": 288, "nearest_image_Å": 15.9}}}, "notes_on_the_results": {"notes_with_values_in_HSE06_unless_they_name_another_method": ["N_O–S_O(+7) has rearranged so that its parts' sites are 3.56 Å apart, against 2.53 Å for the nearest such sites, so its binding and levels aren't those of a plain pair on nearest sites. One on neighbouring sites was 0.23 eV higher.", "N_O–S_O(+7) has a charge correction of 5.0 eV, so its energy is less sure.", "N_O–S_O(+7) fits a point charge poorly, so its correction may be off by 0.3 eV, by a rough estimate.", "N_O–S_O(+5) has a charge correction of 2.5 eV, so its energy is less sure.", "N_O–S_O(+5) fits a point charge poorly, so its correction may be off by 0.2 eV, by a rough estimate.", "N_O–S_O(+3) has a state in which atoms of the host have joined or left their sites, which isn't counted, whether the host or a guest holds the further holes. It would lie under the less positive charges for a Fermi level below 1.85 eV. The state that is given lies 0.13 eV above it.", "N_O(+6) has more of the host's atoms off their sites than at -1, so its further carriers may be held by the rearranged host as much as by the defect.", "N_O(+6) has a charge correction of 3.3 eV, so its energy is less sure.", "N_O(+6) fits a point charge poorly, so its correction may be off by 0.2 eV, by a rough estimate.", "N_O(+5) fits a point charge poorly, so its correction may be off by 0.2 eV, by a rough estimate.", "N_O(+3) has more of the host's atoms off their sites than at -1, so its further carriers may be held by the rearranged host as much as by the defect.", "S_O(+8) moves, in r²SCAN, by -0.21 eV in the large cell, so its energy isn't converged with the size.", "S_O(+8) has a charge correction of 6.5 eV, so its energy is less sure.", "S_O(+8) fits a point charge poorly, so its correction may be off by 0.3 eV, by a rough estimate.", "S_O(+6) has more of the host's atoms off their sites than at 0, so its further carriers may be held by the rearranged host as much as by the defect.", "S_O(+6) has a charge correction of 3.7 eV, so its energy is less sure.", "S_O(+6) fits a point charge poorly, so its correction may be off by 0.2 eV, by a rough estimate.", "S_O(+6) has a state in which atoms of the host have joined or left their sites, which isn't counted, whether the host or a guest holds the further holes. It would lie under the less positive charges for a Fermi level below 1.60 eV. The state that is given lies 1.44 eV above it.", "The search of N_O–S_O went no further than +8, its own limit, though its parts alone reach +14 in all, so near the valence band a level may be missing and the binding too weak.", "In HSE06 the host traps a hole by itself, 0.10 eV from the band's edge, so a further one that a defect holds no more than 0.05 eV deeper isn't counted."]}, "run_times": ["search of many r²SCAN relaxations, four at a time, in the small cell, 16 runs (96 atoms): 2,349 to 5,617 s each on 16 vCPUs (AMD EPYC).", "r²SCAN relaxation, in the main cell, 112 runs: 73 to 778 s each on 8 vCPUs (AMD EPYC, Intel Xeon).", "HSE06 band edges, in the primitive cell (12 atoms): 17 s on 32 vCPUs (AMD EPYC).", "r²SCAN band edges, in the primitive cell, 2 runs (12 atoms): 8 to 42 s each on 32 vCPUs (AMD EPYC).", "HSE06 relaxation, in the main cell, 56 runs: 7 to 29 s each on one H100.", "r²SCAN relaxation, in the large cell: 94 s on 32 vCPUs (AMD EPYC).", "r²SCAN relaxation, in the large cell, 6 runs: 7 to 13 s each on one H100.", "PBE0 relaxation, in the main cell, 7 runs: 6 to 11 s each on one H100.", "PBE0 band edges, in the primitive cell (12 atoms): 15 s on 32 vCPUs (AMD EPYC)."]}